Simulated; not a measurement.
{"formula": "Mo2P4O15", "space_group": "P2_1", "property": "orbital make-up of the electronic states", "method": {"name": "r²SCAN+U (U = 2.7 eV on Mo), with Löwdin's projections of the states", "program": "our DFT code", "known_error": "In our tests on eleven compounds of Cr to Ni, VASP's U, which acts on other orbitals than our DFT code's, gave the d states 1 to 9 points more of the valence edge, in one made the lowest empty state another band's, and moved the d states' centre up by up to 0.4 eV and the anion's p down by up to 0.6 in the five where those were compared, while another choice of orbitals often changes a share by 10 to 60% of itself."}, "notes": ["Our DFT code projects the states on free atoms' orbitals, made orthogonal by Löwdin's method, and our own script averages over energy, so counts and shares are approximate.", "A shell's centre is the mean energy of the middle 80% of its filled states, over all its element's atoms, and its marks are the means around their 10% and 90% points. Its count includes its share of the bonds, so a formally empty shell has one too.", "What a shell has below the lowest energy that is counted, as in the 2s bands of N, O and F, is left out, so its count can be short.", "Energies are from the valence-band top, and states are counted down to −12 eV. A shell may have gaps between its marks, so its centre is a mean and needn't be a level. Weight in a distant band can pull a mark far out, and the centre too.", "The U lowers the filled states of the shell that it acts on and raises the empty ones, so these figures depend on its size.", "The shares of the highest filled and the lowest empty state are means over any states that are degenerate with them. Those within 0.3 eV can differ, since a flatter band nearby can outweigh that state.", "The rest of the states lies in shells that aren't named, such as most elements' outer s, or in no orbital, as between the atoms. Most metals' empty p shells aren't projected on, so their neighbours' counts and shares take in part of that weight.", "The remaining notes are on the crystal's structure and ground state.", "The gap in r²SCAN+U may be too narrow, but a U on Mo or W can also open a gap in a crystal that is really a metal.", "r²SCAN+U can choose the wrong magnetic order, or give one to a crystal that really has none.", "A U can give moments to a compound with one d electron that really has none, as it does the metal SrVO₃, and VO₂, whose ions really pair."], "caution": "The crystal's structure or ground state is in some doubt; see the notes after the results.", "values": {"filled_shells": {"Mo 4d": {"electrons_per_atom": 3.5, "centre_eV": -4.39, "lower_mark_eV": -7.5, "upper_mark_eV": -0.5}, "P 3p": {"electrons_per_atom": 1.0, "centre_eV": -6.45, "lower_mark_eV": -9.9, "upper_mark_eV": -3.0}, "O 2p": {"electrons_per_atom": 4.9, "centre_eV": -3.94, "lower_mark_eV": -7.7, "upper_mark_eV": -1.7}}, "shares_within_0.3_eV_of_the_valence_band_top_percent": {"Mo 4d": 49, "O 2p": 46, "P 3p": 2, "the rest": 4}, "shares_within_0.3_eV_of_the_conduction_band_bottom_percent": {"Mo 4d": 59, "O 2p": 34, "P 3p": 2, "the rest": 6}, "shares_of_the_highest_filled_state_percent": {"Mo 4d": 48, "O 2p": 46, "P 3p": 2, "the rest": 4}, "shares_of_the_lowest_empty_state_percent": {"Mo 4d": 58, "O 2p": 33, "P 3p": 2, "the rest": 6}}, "structure": {"cell": {"a": 8.351, "b": 6.64, "c": 10.843, "beta": 105.84}, "sites": [["Mo", "2a", 0.1912, 0, 0.4075], ["Mo", "2a", 0.2109, 0.9945, 0.9042], ["P", "2a", 0.1742, 0.3087, 0.142], ["P", "2a", 0.1898, 0.6976, 0.6574], ["P", "2a", 0.4152, 0.3752, 0.6109], ["P", "2a", 0.4178, 0.6298, 0.1442], ["O", "2a", 0.016, 0.4222, 0.0753], ["O", "2a", 0.0371, 0.5816, 0.5834], ["O", "2a", 0.1541, 0.7851, 0.3274], ["O", "2a", 0.1608, 0.1625, 0.7872], ["O", "2a", 0.1612, 0.1867, 0.2555], ["O", "2a", 0.1897, 0.748, 0.793], ["O", "2a", 0.2272, 0.8785, 0.5854], ["O", "2a", 0.2445, 0.1915, 0.0496], ["O", "2a", 0.2801, 0.2749, 0.5118], ["O", "2a", 0.3085, 0.7811, 0.0612], ["O", "2a", 0.3125, 0.4746, 0.2003], ["O", "2a", 0.3446, 0.5486, 0.6797], ["O", "2a", 0.4454, 0.9632, 0.4337], ["O", "2a", 0.4632, 0.0181, 0.9126], ["O", "2a", 0.4805, 0.2234, 0.7242]], "relaxed_in": "r²SCAN+U (U = 2.7 eV on Mo)", "starting_structure": "a calculated one from the Materials Project"}, "ground_state": {"method": "r²SCAN+U", "program": "our DFT code", "energy_above_hull_meV_per_atom": 0, "magnetic_order": "antiferromagnetic"}, "notes_on_the_results": {"notes": ["The remaining notes are on the crystal's structure and ground state.", "The crystal's relaxation began in space group Pc with 42 atoms in the primitive cell, and didn't keep that symmetry.", "The pattern of the opposed spins is in doubt, since the order that was lowest in rougher runs seems to lack a change of structure by which the ground state gained.", "The electrons with a U may settle in several states, and this is the lowest that a search found in this cell."]}, "run_times": {"this_property": ["Our DFT code, r²SCAN+U single point with density of states (42 atoms, 36 k-points, 378-point k-mesh for the density of states, spin-polarised): 12 min on 16 vCPUs (AMD EPYC)."]}}